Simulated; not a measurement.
{"formula": "BaBe2AsP", "space_group": "I4mm", "property": "band gap", "method": {"name": "HSE06, without phonons or spin–orbit coupling, but for the values that name the coupling", "program": "dft", "known_error": "In our tests on 27 semiconductors to which it gave under 1 eV, HSE06 missed the measured gap by 0.2 eV on average."}, "notes": ["In our tests on 16 gaps under 4 eV, HSE06 with the coupling was 0.2 eV narrower than measured on average, and it can be 1 eV narrower in an ionic crystal.", "Coordinates of k are in the reciprocal axes of the conventional cell."], "structure": {"cell": {"a": 3.808, "c": 13.058}, "sites": [["Ba", "2a", 0, 0, 0], ["Be", "4b", 0, 0.5, 0.2433], ["As", "2a", 0, 0, 0.3448], ["P", "2a", 0, 0, 0.6496]], "relaxed_in": "r²SCAN", "starting_structure": "a calculated one from the Open Quantum Materials Database"}, "values": {"band_gap_eV": 0.71, "gap_type": "indirect", "valence_top_at": "Γ", "conduction_bottom_at": "zone-boundary point k = (0, 0, 1)", "least_direct_gap_eV": 0.82, "least_direct_gap_at": "Γ", "band_gap_with_spin_orbit_eV": 0.63}, "ground_state": {"method": "r²SCAN", "program": "dft", "energy_above_hull_meV_per_atom": 4, "band_gap_eV": 0.39, "magnetic_order": "none"}, "notes_on_the_results": {"notes": ["The gap with spin–orbit coupling is HSE06's, less the 0.08 eV that the coupling takes from the gap in r²SCAN on this structure."]}, "run_times": {"this_property": ["HSE06 single point with band energies (5 atoms, 147 k-points, bands at 1 k-point): 9 s on 16 vCPUs (Intel Xeon).", "r²SCAN+SOC single point with band energies (5 atoms, 147 k-points, with a search for the band edges over many further k-points): 17 s on 16 vCPUs (Intel Xeon).", "Together these used 6.9 vCPU-minutes.", "Of these, the runs added for a study of the band edges with spin–orbit coupling (methods run: r²SCAN+SOC) used 4.5 vCPU-minutes.", "A calculation may also rest on runs that weren't added for it."]}}